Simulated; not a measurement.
{"material": "SrIn", "space_group": "Fdd2 (43)", "method": "Plane-wave PAW DFT in our DFT code, on a perfect, fully ordered crystal, which may really be disordered, or stable only at another pressure or temperature. The main method, r²SCAN, relaxed it at 0 K within its space group, and searched its primitive cell for a lower electronic or magnetic state. Its Fermi surface is in r²SCAN, PBEsol, LAK (the meta-GGA of Lebeda, Aschebrock and Kümmel), HSE06 and r²SCAN with spin–orbit coupling, all from that structure and any moments, with no further search. Spin–orbit coupling is left out unless it's named. The interpolated bands were cut into sheets at a row of energies, for a thermal mean at 295 K, and Chambers's formula was summed over the electrons' semiclassical orbits on them, without magnetic breakdown. Except in any section on phonons, the scattering isn't calculated. Every state is assumed to have either the same mean free path λ or the same relaxation time, whose size then cancels from the weak-field Hall coefficient. In PBEsol and r²SCAN with spin–orbit coupling the sheets are the program's coarser ones, since the run with the usual ones failed. The Hall tensors for assumed scattering in PBEsol and r²SCAN with spin–orbit coupling, at 295 K, and any bands' parts of them, come instead from further runs, in which our own code summed the weak-field limit of Chambers's formula over the sheets' triangles, with no orbits. Those sheets were cut at the usual accuracy.", "definitions": "The Hall tensor R is that of E = (R B) × J, and is negative for electrons. Its mean is a third of its trace. The Hall density is 1/|eR|, from that mean, and counts the carriers only for a single round pocket. ρλ is the resistivity times an equal path, and its mean is that of the mean conductivity. The Hall mobility is the size of the mean R over the mean resistivity, so in an anisotropic metal it mixes directions. It's left out where the anisotropy is extreme, or puts it above the mobility for every choice of axes. The ballistic conductance is per area of the named plane. x lies along a, y in the plane of a and b, and z at right angles to both.", "tests": "Our tests, as shares of a Hall tensor's largest component (or of 0.5e-10 m³/C, if that is more), for assumed scattering: in the main method, finer meshes and sheets moved about 4,000 metals' tensors at 0 K by a median 0.3%, about one in 100 by over 10%, and the worst by 56%. Our own sum over the triangles stands in for the orbits where the usual sheets failed, where ρλ differs over tenfold between directions, or where the tensors at 0 and 295 K lie very far apart. In PBEsol, VASP with BoltzTraP2 repeated 131 cells of up to 8 atoms within a median 2.5% for equal paths and 5% for equal times, though a tenth were over about 20% off, and the worst 73%. The finer settings moved the mean transverse magnetoresistance at 100 T nm by a median 0.3% of itself and up to 20%, where it's over 0.001%. HSE06's k-mesh is twice as coarse as the others', and neither it nor the phonons' meshes were tested.", "lab_check": "Our Hall coefficients missed their lab check, which was fixed beforehand for equal paths. In 15 nonmagnetic compounds at room temperature, two of them silicides and none an aluminide, the main method's differed from the measured ones by a median 59%, with one sign wrong, and 5 of 14 elements' signs were wrong too. For equal times the compounds' differed by 57%, with no sign wrong. With the phonons' own scattering they differed by 39%, with no sign wrong, in the 14 that gave a value. Most of the measurements are of films or were read off figures, and three doubtful ones were left out. Other studies of three of our worst misses, which we looked for only afterwards, differ from those used by up to tenfold and lie nearer to ours, so these figures may overstate our errors up to twofold.", "series": ["The In–Sr system: Hall coefficients"], "doubts": ["Some of these results are doubtful; see the notes after them."], "with_the_phonons'_scattering": "Its phonons weren't calculated, so its stability is unchecked too.", "Hall_coefficient_at_295_K_for_assumed_scattering_1e-10_m3_C": {"r²SCAN": {"equal_mean_free_paths": {"field along a": -29.4, "field along b": 76.2, "field along c": -97.2, "mean": -16.8}, "equal_relaxation_times": {"field along a": -17.2, "field along b": 45.8, "field along c": -75.2, "mean": -15.5}}, "PBEsol": {"equal_mean_free_paths": {"field along a": -33.0, "field along b": 15.8, "field along c": -46.5, "mean": -21.2}, "equal_relaxation_times": {"field along a": -9.92, "field along b": 2.77, "field along c": -36.1, "mean": -14.4}}, "LAK": {"equal_mean_free_paths": {"field along a": -30.3, "field along b": 77.9, "field along c": -83.5, "mean": -12.0}, "equal_relaxation_times": {"field along a": -7.16, "field along b": 53.4, "field along c": -51.9, "mean": -1.89}}, "HSE06": {"equal_mean_free_paths": {"field along a": -20.7, "field along b": 85.8, "field along c": -87.1, "mean": -7.33}, "equal_relaxation_times": {"field along a": -5.34, "field along b": 62.4, "field along c": -54.9, "mean": 0.716}}, "r²SCAN with spin–orbit coupling": {"equal_mean_free_paths": {"field along a": -30.9, "field along b": 69.3, "field along c": -85.2, "mean": -15.6}, "equal_relaxation_times": {"field along a": -15.0, "field along b": 39.8, "field along c": -68.7, "mean": -14.6}}}, "its_mean_for_equal_paths": {"sign": "All 5 methods with a value have it negative, though they share that assumption.", "range_across_methods_1e-10_m3_C": 13.9, "as_percent_of_their_mean_size": 95.0, "equal_times_give_the_opposite_sign_in": ["HSE06"]}, "from_that_mean": {"r²SCAN": {"sign": "as of electrons", "Hall_density_1e22_per_cm3": 0.371, "Hall_density_per_atom": 0.128, "Hall_mobility_for_each_nm_of_path_cm2_V_s": 1.05}, "PBEsol": {"sign": "as of electrons", "Hall_density_1e22_per_cm3": 0.294, "Hall_density_per_atom": 0.101, "Hall_mobility_for_each_nm_of_path_cm2_V_s": 2.74}, "LAK": {"sign": "as of electrons", "Hall_density_1e22_per_cm3": 0.522, "Hall_density_per_atom": 0.18, "Hall_mobility_for_each_nm_of_path_cm2_V_s": 0.766}, "r²SCAN with spin–orbit coupling": {"sign": "as of electrons", "Hall_density_1e22_per_cm3": 0.399, "Hall_density_per_atom": 0.137, "Hall_mobility_for_each_nm_of_path_cm2_V_s": 1.02}}, "by_band_in_r²SCAN_for_equal_paths": {"about": "The bands near the Fermi level, upwards in energy, but for those with next to no part. Two that a screw axis sticks together on a face of the zone count as one.", "bands": [{"percent_of_the_conductivity": 1.6, "part_of_the_mean_Hall_coefficient_1e-10_m3_C": 9.34}, {"percent_of_the_conductivity": 43.3, "part_of_the_mean_Hall_coefficient_1e-10_m3_C": 75.0}, {"percent_of_the_conductivity": 53.8, "part_of_the_mean_Hall_coefficient_1e-10_m3_C": -95.8}, {"percent_of_the_conductivity": 1.3, "part_of_the_mean_Hall_coefficient_1e-10_m3_C": -5.36}]}, "magnetoresistance": {"about": "The rise of the resistivity in a field, in % and to no finer than 0.001, for equal paths. It depends only on the field times the path. A mean is over fields and currents along x, y and z. These values have no lab check.", "transverse_mean": {"r²SCAN": {"100 T nm": 3.9, "1000 T nm": 140.0}, "PBEsol": {"100 T nm": 4.8, "1000 T nm": 130.0}, "LAK": {"100 T nm": 4.0, "1000 T nm": 140.0}, "HSE06": {"100 T nm": 4.2, "1000 T nm": 150.0}, "r²SCAN with spin–orbit coupling": {"100 T nm": 3.8, "1000 T nm": 140.0}}, "longitudinal_mean": {"r²SCAN": {"100 T nm": 1.2, "1000 T nm": 21.0}, "PBEsol": {"100 T nm": 1.3, "1000 T nm": 21.0}, "LAK": {"100 T nm": 1.4, "1000 T nm": 23.0}, "HSE06": {"100 T nm": 1.4, "1000 T nm": 24.0}, "r²SCAN with spin–orbit coupling": {"100 T nm": 1.3, "1000 T nm": 21.0}}, "in_r²SCAN_at_100_T_nm": {"field along x": {"current along x": 0.57, "current along y": 2.5, "current along z": 3.4}, "field along y": {"current along x": 2.7, "current along y": 1.6, "current along z": 4.8}, "field along z": {"current along x": 4.2, "current along y": 5.7, "current along z": 1.6}}}, "Fermi_surface": {"r²SCAN": {"rho_lambda_1e-16_ohm_m2": {"along a": 106.0, "along b": 190.0, "along c": 249.0, "mean": 160.0}, "mean_speed_1e5_m_s": 2.7, "ballistic_conductance_1e15_S_m2": {"(001)": 0.0343, "(100)": 0.0602, "(010)": 0.0404, "(110)": 0.0582, "(101)": 0.0484, "(011)": 0.0354, "(111)": 0.0479}}, "PBEsol": {"rho_lambda_1e-16_ohm_m2": {"along a": 55.8, "along b": 86.3, "along c": 109.0, "mean": 77.5}, "mean_speed_1e5_m_s": 3.09, "ballistic_conductance_1e15_S_m2": {"(001)": 0.0718, "(100)": 0.117, "(010)": 0.0875, "(110)": 0.114, "(101)": 0.0994, "(011)": 0.0764, "(111)": 0.0986}}, "LAK": {"rho_lambda_1e-16_ohm_m2": {"along a": 108.0, "along b": 173.0, "along c": 240.0, "mean": 156.0}, "mean_speed_1e5_m_s": 2.73, "ballistic_conductance_1e15_S_m2": {"(001)": 0.0356, "(100)": 0.0598, "(010)": 0.0435, "(110)": 0.0582, "(101)": 0.0487, "(011)": 0.0369, "(111)": 0.0484}}, "HSE06": {"rho_lambda_1e-16_ohm_m2": {"along a": 117.0, "along b": 180.0, "along c": 253.0, "mean": 166.0}, "mean_speed_1e5_m_s": 2.86, "ballistic_conductance_1e15_S_m2": {"(001)": 0.0337, "(100)": 0.0557, "(010)": 0.0416, "(110)": 0.0542, "(101)": 0.0457, "(011)": 0.0349, "(111)": 0.0454}}, "r²SCAN with spin–orbit coupling": {"rho_lambda_1e-16_ohm_m2": {"along a": 101.0, "along b": 177.0, "along c": 244.0, "mean": 153.0}, "mean_speed_1e5_m_s": 2.69, "ballistic_conductance_1e15_S_m2": {"(001)": 0.0354, "(100)": 0.0628, "(010)": 0.0431, "(110)": 0.0608, "(101)": 0.0504, "(011)": 0.0366, "(111)": 0.05}}}, "at_0_K": {"Hall_coefficient_1e-10_m3_C": {"r²SCAN": {"equal_mean_free_paths": {"field along a": 8.46, "field along b": 58.6, "field along c": -100.0, "mean": -11.1}, "equal_relaxation_times": {"field along a": 27.4, "field along b": 48.0, "field along c": -58.0, "mean": 5.8}}, "PBEsol": {"equal_mean_free_paths": {"field along a": -65.9, "field along b": -1.67, "field along c": -44.0, "mean": -37.2}, "equal_relaxation_times": {"field along a": -42.7, "field along b": 1.57, "field along c": -32.3, "mean": -24.5}}, "LAK": {"equal_mean_free_paths": {"field along a": -11.4, "field along b": 45.5, "field along c": -89.4, "mean": -18.4}, "equal_relaxation_times": {"field along a": 33.3, "field along b": 51.1, "field along c": -32.5, "mean": 17.3}}, "HSE06": {"equal_mean_free_paths": {"field along a": -10.1, "field along b": 54.5, "field along c": -100.0, "mean": -18.5}, "equal_relaxation_times": {"field along a": 39.5, "field along b": 67.6, "field along c": -35.4, "mean": 23.9}}, "r²SCAN with spin–orbit coupling": {"equal_mean_free_paths": {"field along a": 21.0, "field along b": 72.1, "field along c": -80.0, "mean": 4.34}, "equal_relaxation_times": {"field along a": 25.3, "field along b": 42.8, "field along c": -50.4, "mean": 5.9}}}, "largest_change_of_a_component_with_finer_meshes_and_sheets_in_r²SCAN": {"equal_mean_free_paths": {"1e-10_m3_C": 0.068, "percent_of_the_largest_component": 0.1}, "equal_relaxation_times": {"1e-10_m3_C": 0.43, "percent_of_the_largest_component": 0.7}}}, "copper_calculated_likewise": {"Hall_coefficient_at_295_K_1e-10_m3_C": {"with_the_phonons'_scattering": {"r²SCAN": -0.399, "PBEsol": -0.389, "RPBE": -0.477}, "equal_mean_free_paths": {"r²SCAN": -0.357, "PBEsol": -0.358, "LAK": -0.35, "HSE06": -0.375}, "equal_relaxation_times": {"r²SCAN": -0.452, "PBEsol": -0.453, "LAK": -0.444, "HSE06": -0.472}}, "transverse_magnetoresistance_at_100_T_nm_percent": {"r²SCAN": 0.027, "PBEsol": 0.027, "LAK": 0.027, "HSE06": 0.028}}, "structure_in_r²SCAN": {"conventional_cell": {"lengths_A": [10.0834, 25.9619, 8.4191], "angles_deg": [90.0, 90.0, 90.0]}, "primitive_vectors_A": [[0.0, 12.9809, 4.2096], [5.0417, 0.0, 4.2096], [5.0417, 12.9809, 0.0]], "fractional_sites": [["Sr", 0.9689, 0.0311, 0.1714], ["Sr", 0.0311, 0.9689, 0.8285], ["Sr", 0.0786, 0.4215, 0.2811], ["Sr", 0.4215, 0.0786, 0.2189], ["Sr", 0.9862, 0.5429, 0.667], ["Sr", 0.5429, 0.9862, 0.8039], ["Sr", 0.583, 0.4461, 0.2638], ["Sr", 0.4461, 0.583, 0.7071], ["In", 0.0564, 0.8689, 0.3696], ["In", 0.8689, 0.0564, 0.7051], ["In", 0.8804, 0.5449, 0.1936], ["In", 0.5449, 0.8804, 0.3811], ["In", 0.141, 0.4607, 0.7885], ["In", 0.4607, 0.141, 0.6098], ["In", 0.4615, 0.6402, 0.109], ["In", 0.6402, 0.4615, 0.7893]]}, "notes_on_the_results": {"doubts": ["In r²SCAN, LAK, HSE06 and r²SCAN with spin–orbit coupling its Fermi surface is small, so a slight shift of its bands or slight doping could change these values greatly.", "In r²SCAN its bands' parts of the mean Hall coefficient for equal paths nearly cancel, so unequal scattering could change even its sign.", "In r²SCAN its ρλ differs 2.4-fold between directions, so a polycrystal's Hall coefficient can lie far from this mean."]}, "run_times": ["relaxation of the crystal in our DFT code, with no result as it ran out of memory: 440 s on 32 vCPUs (AMD EPYC).", "r²SCAN relaxation of the crystal, with a search for lower electronic states, in our DFT code (16 atoms): 106 s on one H100.", "r²SCAN Fermi sheets at 295 K, with their orbits in a magnetic field, in our DFT code (16 atoms): 376 s on 16 vCPUs (AMD EPYC).", "r²SCAN Fermi sheets at 0 K, with their orbits in a magnetic field, in our DFT code, 2 runs (16 atoms): 191 to 356 s each on 16 vCPUs (Intel Xeon).", "PBEsol Fermi sheets at 295 K, with their orbits in a magnetic field, in our DFT code, in which at least one calculation stopped for want of memory: 232 s on 16 vCPUs (Intel Xeon).", "PBEsol Fermi sheets at 295 K, with their orbits in a magnetic field, in our DFT code (16 atoms): 104 s on 16 vCPUs (AMD EPYC).", "PBEsol Fermi sheets at 0 K, with their orbits in a magnetic field, in our DFT code (16 atoms): 163 s on 16 vCPUs (Intel Xeon).", "LAK Fermi sheets at 295 K, with their orbits in a magnetic field, in our DFT code (16 atoms): 269 s on 16 vCPUs (AMD EPYC).", "LAK Fermi sheets at 0 K, with their orbits in a magnetic field, in our DFT code (16 atoms): 147 s on 16 vCPUs (AMD EPYC).", "HSE06 Fermi sheets at 295 K, with their orbits in a magnetic field, in our DFT code (16 atoms): 603 s on 16 vCPUs (Intel Xeon).", "HSE06 Fermi sheets at 0 K, with their orbits in a magnetic field, in our DFT code (16 atoms): 382 s on 16 vCPUs (AMD EPYC).", "r²SCAN with spin–orbit coupling Fermi sheets at 295 K, with their orbits in a magnetic field, in our DFT code, in which at least one calculation stopped for want of memory, 2 runs: 336 to 1,017 s each on 16 vCPUs (Intel Xeon).", "r²SCAN with spin–orbit coupling Fermi sheets at 295 K, with their orbits in a magnetic field, in our DFT code (16 atoms): 396 s on 32 vCPUs (Intel Xeon).", "r²SCAN with spin–orbit coupling Fermi sheets at 0 K, with their orbits in a magnetic field, in our DFT code, in which at least one calculation stopped for want of memory: 787 s on 16 vCPUs (Intel Xeon).", "r²SCAN with spin–orbit coupling Fermi sheets at 0 K, with their orbits in a magnetic field, in our DFT code (16 atoms): 397 s on 32 vCPUs (AMD EPYC 9755).", "PBEsol Fermi sheets at 295 K, for the sum over their triangles, in our DFT code (16 atoms): 471 s on 16 vCPUs (Intel Xeon).", "r²SCAN with spin–orbit coupling Fermi sheets at 295 K, for the sum over their triangles, in our DFT code, in which at least one calculation stopped for want of memory: 394 s on 16 vCPUs (AMD EPYC).", "r²SCAN with spin–orbit coupling Fermi sheets at 295 K, for the sum over their triangles, in our DFT code, in which at least one calculation stopped for want of memory (16 atoms): 317 s on 32 vCPUs (AMD EPYC).", "r²SCAN with spin–orbit coupling Fermi sheets at 295 K, for the sum over their triangles, in our DFT code (16 atoms): 1,761 s on 32 vCPUs (Intel Xeon)."]}